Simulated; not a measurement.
{"formula": "SrLa2Co3O9", "space_group": "C2/c", "property": "Bader charges", "method": {"name": "r²SCAN+U (U = 2.3 eV on Co), with Bader's analysis of the density", "program": "our DFT code", "known_error": "In our tests on over 100 crystals, our DFT code's and VASP's mean charges of an element differed by 0.01 e in the median, and by about 0.3 e at most, in perchlorates, where our DFT code's match a calculation with all the electrons."}, "notes": ["Sites are numbered by element in the order of the structure's list, and are given only where an element's atoms differ by 0.05 e or more.", "A Bader charge is not an oxidation state: in a salt it's usually smaller, and in an alloy it also counts how the atoms share the space.", "Our own script averages the atoms' charges, and gives any maximum of the density on a bond between two like atoms of a non-metal or metalloid to those atoms.", "Electrons between the atoms, as in an electride, count as an atom's unless the density has a maximum there.", "The remaining notes are on the crystal's structure and ground state.", "r²SCAN+U can choose the wrong magnetic order, or give one to a crystal that really has none."], "caution": "The crystal's structure or ground state is in some doubt; see the notes after the results.", "structure": {"cell": {"a": 9.725, "b": 5.435, "c": 13.311, "beta": 90.77}, "sites": [["Sr", "4e", 0, 0.0063, 0.25], ["La", "8f", 0.1679, 0.4964, 0.915], ["Co", "4a", 0, 0, 0], ["Co", "8f", 0.1634, 0.499, 0.6655], ["O", "4e", 0, 0.5389, 0.25], ["O", "8f", 0.0512, 0.2811, 0.0749], ["O", "8f", 0.1129, 0.2265, 0.5903], ["O", "8f", 0.1759, 0.0461, 0.9224], ["O", "8f", 0.2247, 0.2479, 0.2445]], "relaxed_in": "r²SCAN+U (U = 2.3 eV on Co)", "starting_structure": "a calculated one from the Materials Project"}, "values": {"mean_charges_e": {"Sr": 1.63, "La": 2.17, "Co": 1.72, "O": -1.24}, "charges_of_unlike_sites_e": {"O1": -1.21, "O2": -1.25, "O3": -1.22, "O4": -1.27, "O5": -1.21}, "mean_basin_volumes_Å3": {"Sr": 15.4, "La": 17.2, "Co": 7.1, "O": 11.6}}, "ground_state": {"method": "r²SCAN+U", "program": "our DFT code", "energy_above_hull_meV_per_atom": 22, "magnetic_order": "ferrimagnetic", "kind_of_order_is_decided_in_this_method": false}, "notes_on_the_results": {"notes": ["The remaining notes are on the crystal's structure and ground state.", "The crystal's relaxation began in space group P-1 with 30 atoms in the primitive cell, and ended within 0.03 Å of the higher symmetry of space group C2/c.", "Started from a learned potential's guess instead, DFT relaxes the crystal into another form, with space group P-1 and 11.40 Å³ per atom, which is 11 meV per atom lower.", "Another structure of this formula, one from the Materials Project in space group P-1, lies 10 meV per atom below the crystal.", "The crystal comes out as a metal with its U, which suits insulators: a U favours moments, and an order of charges or orbitals that would open a gap can be missed."]}, "run_times": {"this_property": ["Our DFT code, r²SCAN+U single point with Bader charges (30 atoms, 270 k-points, spin-polarised): 3.1 min on 16 vCPUs (AMD EPYC)."]}}